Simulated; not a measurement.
{"formula": "ThAu2Al2", "space_group": "P4/nmm", "property": "phonon-limited electrical resistivity", "method": {"name": "Harmonic phonons and their coupling to the electrons by linear response in r²SCAN, without spin–orbit coupling, and then the Boltzmann equation, whose result our own script scales to the converged plasma energy", "program": "dft", "known_error": "In our tests it gave 0.35 to 1.6 times the measured resistivities of 37 compounds, and typically 0.85 times."}, "notes": ["The mesh of phonons stands for a supercell 12 Å wide. The electrons' smearing of 0.4 eV, with which the phonons were calculated, can hide a weak charge-density wave.", "The resistivity that is given without an axis is the inverse of the conductivity's mean over directions, the mean free path is a mean too, and the plasma energy a root mean square.", "Spin–orbit coupling is left out, which may matter with Th and Au.", "In our tests on 20 superconductors, λ in r²SCAN was typically 1.5 times the value inferred from experiment."], "structure": {"origin_choice": 2, "cell": {"a": 4.391, "c": 10.435}, "sites": [["Th", "2c", 0.25, 0.25, 0.2475], ["Au", "2a", 0.75, 0.25, 0], ["Au", "2c", 0.25, 0.25, 0.63], ["Al", "2b", 0.75, 0.25, 0.5], ["Al", "2c", 0.25, 0.25, 0.8694]], "relaxed_in": "r²SCAN", "starting_structure": "a calculated one from the Materials Project"}, "values": {"resistivity_300K_microohm_cm": 19, "resistivity_by_axis_300K_microohm_cm": {"a": 16, "c": 32}, "resistivity_rise_300K_percent_per_K": 0.35, "resistivity_77K_microohm_cm": 3.7, "resistivity_of_8nm_wire_along_best_of_three_axes_300K_microohm_cm": 32, "current_weighted_mean_free_path_300K_nm": 8.8, "drude_lifetime_300K_fs": 12, "electronic_thermal_conductivity_by_wiedemann_franz_300K_W_per_m_K": 38, "plasma_energy_eV": 4.6, "root_mean_square_fermi_speed_1e6_m_per_s": 0.68, "states_of_both_spins_at_fermi_level_per_eV_per_atom": 0.36, "electron_phonon_coupling_lambda": 0.33, "transport_electron_phonon_coupling": 0.35, "phonon_energy_below_which_half_of_the_transport_coupling_lies_meV": 9.7}, "ground_state": {"method": "r²SCAN", "program": "dft", "energy_above_hull_meV_per_atom": 0, "magnetic_order": "none"}, "notes_on_the_results": {"notes": ["In μΩ cm, the resistivity is 1207 times the transport coupling, λ_tr, over the square of the plasma energy in eV, times 0.97 for how fully 300 K excites the phonons, and times 0.99 for the rest: the current favours the states that scatter least, and the bands change within kT of the Fermi level. The rise with temperature and the value at 77 K are by Ziman's formula, which at 77 K lay 10 to 80% above the full Boltzmann equation in our tests.", "The wire is a square one along a, the best of three directions at right angles, whose walls scatter every electron diffusely.", "The mean free path isn't scaled to the converged plasma energy, and its convergence with the mesh for the Fermi surface wasn't checked. With an eighth of the points on the mesh for the Fermi surface, the resistivity comes out 5% higher, and changes by up to 7% along single directions, and the wire's differs by 2%. That is usually mostly the coarser mesh's own error, and no error bar. The full mesh's density of states is within 3% of the converged one. The phonons' own mesh wasn't refined. The phonons were calculated directly at only some of the wavevectors that would double the primitive cell, so an instability there could be missed. They are only interpolated at q = (0, 0, 0.5), q = (0.5, 0, 0.5) and q = (0.5, 0.5, 0.5) in the reciprocal axes of the cell that is given."]}, "run_times": {"this_property": ["r²SCAN single point, 2 runs (10 atoms): 8 s (64 k-points) and 27 s (432 k-points) on 4 vCPUs (AMD EPYC).", "r²SCAN relaxation (10 atoms, 196 k-points, 2 steps): 11 s on 16 vCPUs (AMD EPYC).", "r²SCAN DFPT electron–phonon coupling with its ground state, Boltzmann resistivity and Eliashberg equations (10 atoms, 216 k-points, 8-point q-mesh, 4,096-point fine k- and q-mesh): 18 min on 60 vCPUs (AMD EPYC).", "Together these used 18 vCPU-hours."]}}